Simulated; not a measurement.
{"series": "A molecule breaks one of a surface atom's bonds (the proton's relay: none; the surface: α-cristobalite SiO₂(101) with 4.9 single silanols per nm²; the site: 1; the bond: to *NH (a back bond); the atom's end groups: F; the atom's bonds to the solid: 3; the atom's replaced neighbours: 3 NH)", "what_changes": "the etchant", "about": "These values are gathered from the members' own records, and the series may have further members that aren't given here. A pair of members is compared in the methods that have both. The methods disagree on it if two put it in opposite orders, each by more than any stated margin, and it's otherwise too close to tell if one is within that margin. Signs are counted likewise. A percentage is null where the mean size is within the margin. Agreement between methods doesn't show that they're right.", "quantities": [{"quantity": "the barrier from the lowest earlier minimum on the surface to the saddle, in eV", "methods_and_checks": ["Plane-wave PAW DFT on slabs in the DFT code, with no zero-point terms. A learned potential proposed the structures, r²SCAN+rVV10 converged them, and any other method is a single point on those. Where 17 saddles from the same search were set against experiments, mostly for small molecules on silicon and metals, r²SCAN+rVV10's energy from the gas was off by 0.38 eV on average (70% of their mean size), and too low in 16. Against seven measured activation energies of eliminations from silanes, halodisilanes and germanes in the gas, r²SCAN+rVV10 with zero-point terms was off by 0.18 eV on average (8%), and missed our mark on the changes between like reactions (0.28 eV off, or about 100% of their mean size). On those molecules ωB97M-V (7%) and CCSD(T) (5%) met our marks. The highest step of one atom's removal didn't predict the measured activation energies of eight whole etches of Si and SiO₂, and missed our mark. Three of those, all by halogens or their atoms, had a stage for which no path to a stable product was found, and the other five were off by 0.8 eV on average (about 80%). RPBE has no dispersion term, so can put a state that dispersion binds, as it does a large adsorbed molecule, far too high. The methods' agreement is therefore also counted without it. A value “on a cluster” is a hybrid's on the slab, corrected to the named method on a cluster that is cut from it, and so isn't independent of that hybrid's."], "members": [{"member": "CH₃F", "r²SCAN+rVV10": 2.59, "CCSD(T) on a cluster": 2.87, "HSE06-D3(BJ)": 2.91, "rev-vdW-DF2": 2.48, "RPBE": 2.85, "ωB97M-V": 2.83}, {"member": "HCl", "note": "Only a later part of the step has a saddle."}, {"member": "HF", "r²SCAN+rVV10": 1.07, "CCSD(T) on a cluster": 1.25, "HSE06-D3(BJ)": 1.14, "rev-vdW-DF2": 1.02, "RPBE": 1.1, "ωB97M-V": 1.16}, {"member": "H₂O", "r²SCAN+rVV10": 1.5, "CCSD(T) on a cluster": 1.66, "HSE06-D3(BJ)": 1.57, "rev-vdW-DF2": 1.44, "RPBE": 1.54, "ωB97M-V": 1.61}], "agreement": {"margin": 0.03, "all methods but CCSD(T) on a cluster and RPBE": {"on_each_member's_sign": {"agree": 3, "disagree": 0}, "on_each_pair's_order": {"agree": 3, "disagree": 0}}, "all methods": {"on_each_member's_sign": {"agree": 3, "disagree": 0}, "on_each_pair's_order": {"agree": 3, "disagree": 0}}, "HSE06-D3(BJ) against r²SCAN+rVV10": {"on_each_member's_sign": {"agree": 3, "disagree": 0}, "on_each_pair's_order": {"agree": 3, "disagree": 0}, "mean_difference": 0.153, "mean_absolute_difference_as_percent_of_the_mean_size": 8.9, "mean_absolute_difference_in_changes_between_members_as_percent_of_their_mean_size": 16.4}, "rev-vdW-DF2 against r²SCAN+rVV10": {"on_each_member's_sign": {"agree": 3, "disagree": 0}, "on_each_pair's_order": {"agree": 3, "disagree": 0}, "mean_difference": -0.0733, "mean_absolute_difference_as_percent_of_the_mean_size": 4.3, "mean_absolute_difference_in_changes_between_members_as_percent_of_their_mean_size": 3.9}, "ωB97M-V against r²SCAN+rVV10": {"on_each_member's_sign": {"agree": 3, "disagree": 0}, "on_each_pair's_order": {"agree": 3, "disagree": 0}, "mean_difference": 0.147, "mean_absolute_difference_as_percent_of_the_mean_size": 8.5, "mean_absolute_difference_in_changes_between_members_as_percent_of_their_mean_size": 9.9}, "CCSD(T) on a cluster against r²SCAN+rVV10": {"on_each_member's_sign": {"agree": 3, "disagree": 0}, "on_each_pair's_order": {"agree": 3, "disagree": 0}, "mean_difference": 0.207, "mean_absolute_difference_as_percent_of_the_mean_size": 12.0, "mean_absolute_difference_in_changes_between_members_as_percent_of_their_mean_size": 7.9}, "RPBE against r²SCAN+rVV10": {"on_each_member's_sign": {"agree": 3, "disagree": 0}, "on_each_pair's_order": {"agree": 3, "disagree": 0}, "mean_difference": 0.11, "mean_absolute_difference_as_percent_of_the_mean_size": 6.4, "mean_absolute_difference_in_changes_between_members_as_percent_of_their_mean_size": 15.1}}}, {"quantity": "the largest rise on the whole way from the reactants to the products, any desorption included, in eV", "methods_and_checks": ["Plane-wave PAW DFT on slabs in the DFT code, with no zero-point terms. A learned potential proposed the structures, r²SCAN+rVV10 converged them, and any other method is a single point on those. Where 17 saddles from the same search were set against experiments, mostly for small molecules on silicon and metals, r²SCAN+rVV10's energy from the gas was off by 0.38 eV on average (70% of their mean size), and too low in 16. Against seven measured activation energies of eliminations from silanes, halodisilanes and germanes in the gas, r²SCAN+rVV10 with zero-point terms was off by 0.18 eV on average (8%), and missed our mark on the changes between like reactions (0.28 eV off, or about 100% of their mean size). On those molecules ωB97M-V (7%) and CCSD(T) (5%) met our marks. The highest step of one atom's removal didn't predict the measured activation energies of eight whole etches of Si and SiO₂, and missed our mark. Three of those, all by halogens or their atoms, had a stage for which no path to a stable product was found, and the other five were off by 0.8 eV on average (about 80%). RPBE has no dispersion term, so can put a state that dispersion binds, as it does a large adsorbed molecule, far too high. The methods' agreement is therefore also counted without it. A value “on a cluster” is a hybrid's on the slab, corrected to the named method on a cluster that is cut from it, and so isn't independent of that hybrid's."], "members": [{"member": "CH₃F", "r²SCAN+rVV10": 2.59, "CCSD(T) on a cluster": 2.87, "HSE06-D3(BJ)": 2.91, "rev-vdW-DF2": 2.48, "RPBE": 2.85, "ωB97M-V": 2.83}, {"member": "HCl", "note": "Only a later part of the step has a saddle."}, {"member": "HF", "r²SCAN+rVV10": 1.07, "CCSD(T) on a cluster": 1.25, "HSE06-D3(BJ)": 1.14, "rev-vdW-DF2": 1.02, "RPBE": 1.1, "ωB97M-V": 1.16}, {"member": "H₂O", "r²SCAN+rVV10": 1.5, "CCSD(T) on a cluster": 1.66, "HSE06-D3(BJ)": 1.57, "rev-vdW-DF2": 1.44, "RPBE": 1.54, "ωB97M-V": 1.61}], "agreement": {"margin": 0.03, "all methods but CCSD(T) on a cluster and RPBE": {"on_each_member's_sign": {"agree": 3, "disagree": 0}, "on_each_pair's_order": {"agree": 3, "disagree": 0}}, "all methods": {"on_each_member's_sign": {"agree": 3, "disagree": 0}, "on_each_pair's_order": {"agree": 3, "disagree": 0}}, "HSE06-D3(BJ) against r²SCAN+rVV10": {"on_each_member's_sign": {"agree": 3, "disagree": 0}, "on_each_pair's_order": {"agree": 3, "disagree": 0}, "mean_difference": 0.153, "mean_absolute_difference_as_percent_of_the_mean_size": 8.9, "mean_absolute_difference_in_changes_between_members_as_percent_of_their_mean_size": 16.4}, "rev-vdW-DF2 against r²SCAN+rVV10": {"on_each_member's_sign": {"agree": 3, "disagree": 0}, "on_each_pair's_order": {"agree": 3, "disagree": 0}, "mean_difference": -0.0733, "mean_absolute_difference_as_percent_of_the_mean_size": 4.3, "mean_absolute_difference_in_changes_between_members_as_percent_of_their_mean_size": 3.9}, "ωB97M-V against r²SCAN+rVV10": {"on_each_member's_sign": {"agree": 3, "disagree": 0}, "on_each_pair's_order": {"agree": 3, "disagree": 0}, "mean_difference": 0.147, "mean_absolute_difference_as_percent_of_the_mean_size": 8.5, "mean_absolute_difference_in_changes_between_members_as_percent_of_their_mean_size": 9.9}, "CCSD(T) on a cluster against r²SCAN+rVV10": {"on_each_member's_sign": {"agree": 3, "disagree": 0}, "on_each_pair's_order": {"agree": 3, "disagree": 0}, "mean_difference": 0.207, "mean_absolute_difference_as_percent_of_the_mean_size": 12.0, "mean_absolute_difference_in_changes_between_members_as_percent_of_their_mean_size": 7.9}, "RPBE against r²SCAN+rVV10": {"on_each_member's_sign": {"agree": 3, "disagree": 0}, "on_each_pair's_order": {"agree": 3, "disagree": 0}, "mean_difference": 0.11, "mean_absolute_difference_as_percent_of_the_mean_size": 6.4, "mean_absolute_difference_in_changes_between_members_as_percent_of_their_mean_size": 15.1}}}, {"quantity": "the saddle's energy from the gas, in eV", "methods_and_checks": ["Plane-wave PAW DFT on slabs in the DFT code, with no zero-point terms. A learned potential proposed the structures, r²SCAN+rVV10 converged them, and any other method is a single point on those. Where 17 saddles from the same search were set against experiments, mostly for small molecules on silicon and metals, r²SCAN+rVV10's energy from the gas was off by 0.38 eV on average (70% of their mean size), and too low in 16. Against seven measured activation energies of eliminations from silanes, halodisilanes and germanes in the gas, r²SCAN+rVV10 with zero-point terms was off by 0.18 eV on average (8%), and missed our mark on the changes between like reactions (0.28 eV off, or about 100% of their mean size). On those molecules ωB97M-V (7%) and CCSD(T) (5%) met our marks. The highest step of one atom's removal didn't predict the measured activation energies of eight whole etches of Si and SiO₂, and missed our mark. Three of those, all by halogens or their atoms, had a stage for which no path to a stable product was found, and the other five were off by 0.8 eV on average (about 80%). RPBE has no dispersion term, so can put a state that dispersion binds, as it does a large adsorbed molecule, far too high. The methods' agreement is therefore also counted without it. A value “on a cluster” is a hybrid's on the slab, corrected to the named method on a cluster that is cut from it, and so isn't independent of that hybrid's."], "members": [{"member": "CH₃F", "r²SCAN+rVV10": 2.2, "CCSD(T) on a cluster": 2.5, "HSE06-D3(BJ)": 2.56, "rev-vdW-DF2": 2.15, "RPBE": 2.85, "ωB97M-V": 2.45}, {"member": "HCl", "note": "Only a later part of the step has a saddle."}, {"member": "HF", "r²SCAN+rVV10": 0.39, "CCSD(T) on a cluster": 0.64, "HSE06-D3(BJ)": 0.51, "rev-vdW-DF2": 0.4, "ωB97M-V": 0.54}, {"member": "H₂O", "r²SCAN+rVV10": 0.77, "CCSD(T) on a cluster": 1.0, "HSE06-D3(BJ)": 0.87, "rev-vdW-DF2": 0.77, "RPBE": 1.17, "ωB97M-V": 0.94}]}, {"quantity": "the adsorption energy, in eV", "methods_and_checks": ["Plane-wave PAW DFT on slabs in the DFT code, with no zero-point terms. A learned potential proposed the structures, r²SCAN+rVV10 converged them, and any other method is a single point on those. Where 17 saddles from the same search were set against experiments, mostly for small molecules on silicon and metals, r²SCAN+rVV10's energy from the gas was off by 0.38 eV on average (70% of their mean size), and too low in 16. Against seven measured activation energies of eliminations from silanes, halodisilanes and germanes in the gas, r²SCAN+rVV10 with zero-point terms was off by 0.18 eV on average (8%), and missed our mark on the changes between like reactions (0.28 eV off, or about 100% of their mean size). On those molecules ωB97M-V (7%) and CCSD(T) (5%) met our marks. The highest step of one atom's removal didn't predict the measured activation energies of eight whole etches of Si and SiO₂, and missed our mark. Three of those, all by halogens or their atoms, had a stage for which no path to a stable product was found, and the other five were off by 0.8 eV on average (about 80%). RPBE has no dispersion term, so can put a state that dispersion binds, as it does a large adsorbed molecule, far too high. The methods' agreement is therefore also counted without it. A value “on a cluster” is a hybrid's on the slab, corrected to the named method on a cluster that is cut from it, and so isn't independent of that hybrid's."], "members": [{"member": "CH₃F", "r²SCAN+rVV10": -0.39, "CCSD(T) on a cluster": -0.38, "HSE06-D3(BJ)": -0.35, "rev-vdW-DF2": -0.33, "RPBE": -0.01, "ωB97M-V": -0.38}, {"member": "HCl", "note": "Its own record lists a doubt. Its path starts with one bond already parted, for which no saddle was located.", "r²SCAN+rVV10": -0.49, "CCSD(T) on a cluster": -0.44, "HSE06-D3(BJ)": -0.5, "rev-vdW-DF2": -0.47, "RPBE": -0.17, "ωB97M-V": -0.44}, {"member": "HF", "CCSD(T) on a cluster": -0.61, "HSE06-D3(BJ)": -0.63, "rev-vdW-DF2": -0.62, "RPBE": -0.37, "ωB97M-V": -0.62}, {"member": "H₂O", "CCSD(T) on a cluster": -0.67, "HSE06-D3(BJ)": -0.7, "RPBE": -0.37, "ωB97M-V": -0.67}]}, {"quantity": "the reaction energy, in eV", "methods_and_checks": ["Plane-wave PAW DFT on slabs in the DFT code, with no zero-point terms. A learned potential proposed the structures, r²SCAN+rVV10 converged them, and any other method is a single point on those. Where 17 saddles from the same search were set against experiments, mostly for small molecules on silicon and metals, r²SCAN+rVV10's energy from the gas was off by 0.38 eV on average (70% of their mean size), and too low in 16. Against seven measured activation energies of eliminations from silanes, halodisilanes and germanes in the gas, r²SCAN+rVV10 with zero-point terms was off by 0.18 eV on average (8%), and missed our mark on the changes between like reactions (0.28 eV off, or about 100% of their mean size). On those molecules ωB97M-V (7%) and CCSD(T) (5%) met our marks. The highest step of one atom's removal didn't predict the measured activation energies of eight whole etches of Si and SiO₂, and missed our mark. Three of those, all by halogens or their atoms, had a stage for which no path to a stable product was found, and the other five were off by 0.8 eV on average (about 80%). RPBE has no dispersion term, so can put a state that dispersion binds, as it does a large adsorbed molecule, far too high. The methods' agreement is therefore also counted without it. A value “on a cluster” is a hybrid's on the slab, corrected to the named method on a cluster that is cut from it, and so isn't independent of that hybrid's."], "members": [{"member": "CH₃F", "r²SCAN+rVV10": -0.62, "CCSD(T) on a cluster": -0.58, "HSE06-D3(BJ)": -0.46, "rev-vdW-DF2": -0.41, "RPBE": 0.38, "ωB97M-V": -0.57}, {"member": "HCl", "note": "Its own record lists a doubt. It's to the lowest product found, which is at another bond or site than the path. The path's own is +0.14 eV in r²SCAN+rVV10.", "r²SCAN+rVV10": -0.19, "CCSD(T) on a cluster": -0.09, "HSE06-D3(BJ)": -0.16, "rev-vdW-DF2": -0.13, "RPBE": 0.3, "ωB97M-V": -0.16}, {"member": "HF", "note": "It's to the lowest product found, which is at another bond or site than the path. The path's own is -0.61 eV in r²SCAN+rVV10.", "CCSD(T) on a cluster": -0.64, "HSE06-D3(BJ)": -0.58, "rev-vdW-DF2": -0.62, "RPBE": -0.31, "ωB97M-V": -0.67}, {"member": "H₂O", "note": "It's to the lowest product found, which is at another bond or site than the path. The path's own is -0.11 eV in r²SCAN+rVV10.", "r²SCAN+rVV10": -0.57, "CCSD(T) on a cluster": -0.49, "HSE06-D3(BJ)": -0.46, "rev-vdW-DF2": -0.48, "RPBE": -0.05, "ωB97M-V": -0.51}]}]}